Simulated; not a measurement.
{"formula": "Pt7Sn", "space_group": "Fm-3m", "property": "plasma frequency and Fermi velocity", "method": {"name": "r²SCAN", "program": "The DFT code and BoltzTraP2 26.3.1", "known_error": "In our tests on 28 metals, its plasma frequencies missed the measured ones by 13% in the median and were mostly too high, most of all in the magnets Fe and FeSn, at 1.7 and 2.6 times the measured."}, "notes": ["BoltzTraP2 interpolated the bands from 364 irreducible k-points. The sums over the Fermi surface are at 300 K, without spin–orbit coupling. The plasma frequency is Drude's, unscreened. All electrons are taken to have one mean free path λ, which isn't calculated. Correlations that make electrons heavier are left out."], "structure": {"cell": {"a": 7.967}, "sites": [["Pt", "4a", 0, 0, 0], ["Pt", "24d", 0, 0.25, 0.25], ["Sn", "4b", 0.5, 0.5, 0.5]], "relaxed_in": "r²SCAN", "starting_structure": "a calculated one, made by putting other elements into a structure from the Materials Project or the Crystallography Open Database and relaxing it with the learned potential PET-OMat"}, "values": {"plasma_frequency_eV": 4.26, "rms_fermi_velocity_1e5_m_per_s": 3.12, "resistivity_times_mean_free_path_1e-16_ohm_m2": 9.09}, "ground_state": {"method": "r²SCAN", "program": "dft", "energy_above_hull_meV_per_atom": 10, "magnetic_order": "none"}, "notes_on_the_results": {"notes": ["On their own k-mesh, these sums have 1.13 states per eV and atom at the Fermi level."]}, "run_times": {"this_property": ["r²SCAN single point with band energies, 3 runs (8 atoms, 7×7×7 k-mesh): from 9 s (bands at 29 k-points) to 18 s (bands at 145 k-points) on 4 vCPUs (AMD EPYC), summing to 38 s.", "r²SCAN single point with band energies, 4 runs (8 atoms, 7×7×7 k-mesh): from 8 s (bands at 364 k-points) to 10 s (bands at 320 k-points) on 16 vCPUs (AMD EPYC), summing to 36 s.", "BoltzTraP2, band interpolation and Boltzmann transport, 4 runs (8 atoms, 13 bands): from 7 s (29 irreducible k-points) to 13 s (364 irreducible k-points) on 4 vCPUs (AMD EPYC), summing to 38 s.", "Together these used 15 vCPU-minutes."]}}